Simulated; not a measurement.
{"formula": "Mg2Ge3O8", "space_group": "C2/m", "property": "point defect", "of": {"defect": "Sb on Ge's site", "site": ["Ge", "4h", 0, 0.2603, 0.5]}, "method": {"name": "DD-RSH-CAM supercell at one k-point, with the atoms held where r²SCAN left them after a search in PBEsol, and corrected for its size", "program": "VASP 6.6.1, with our DFT code for the band gap and the permittivities, and pydefect 0.10.1 for the correction", "known_error": "Seventeen donors' levels were 0.19 eV from measured ones on average, but the six deeper than 0.1 eV were 0.4 off and the worst 1.7."}, "notes": ["Charges from +1 to −1 were calculated, in a supercell of 78 atoms whose images lie 9.8 Å apart. There, at one mean-value k-point, away from Γ, VASP relaxed twelve defect structures with PBEsol, and then, with r²SCAN, the best at each charge that the defect held. A relaxation stops, often at its first step in the second functional, once it is predicted to gain under 4 meV more in the first or 8 meV in the second, and that gain is counted. One that runs out of steps may have up to 50 meV left. The size correction (after Kumagai and Oba) uses a static permittivity of 7.5 to 10.8 by axis. Of two sites it is on the one that is lowest at a charge of +1, by 0.25 eV in PBEsol. Its other charges were started only there, and on another site its levels may differ.", "VASP then ran DD-RSH-CAM on four of the defect's structures and on the perfect cell, with the atoms held. Those are the states that were stable in r²SCAN or might become so, and the hybrid hasn't tested any other charge. The valence-band top is the perfect cell's highest level, moved by r²SCAN's step from its k-point to the true top, and the gap of 7.2 eV is DD-RSH-CAM's by our DFT code. DD-RSH-CAM's share of exact exchange falls from 100% at short range to 30% at long range, which is the inverse of the crystal's electronic permittivity, and is half way between at 0.3 Å.", "Only the nearest neighbours are listed, so longer bonds may be left out.", "In our tests on nine oxides of Zn, Cd or main-group metals, DD-RSH-CAM's gap was always wider than the measured one, by 0.7 eV on average. So this gap may be too wide, and levels may lie nearer one edge or both than is given.", "The remaining notes are on the crystal's structure and ground state.", "The gap in r²SCAN is typically 20 to 30% too narrow, by our tests."], "caution": "Some of these results are doubtful; see the notes after them.", "values": {"host_band_gap_eV": 7.21, "stable_charges": [1, -1], "transition_levels": [{"charges": "+1/-1", "above_valence_band_eV": 6.15, "below_conduction_band_eV": 1.06}]}, "structure": {"cell": {"a": 9.912, "b": 5.691, "c": 4.882, "beta": 102.67}, "sites": [["Mg", "4i", 0.2874, 0, 0.8953], ["Ge", "2a", 0, 0, 0], ["Ge", "4h", 0, 0.2603, 0.5], ["O", "4i", 0.0999, 0, 0.3728], ["O", "4i", 0.3946, 0, 0.5992], ["O", "8j", 0.1135, 0.2262, 0.8697]], "relaxed_in": "r²SCAN", "starting_structure": "a calculated one from the Alexandria database"}, "ground_state": {"method": "r²SCAN", "program": "our DFT code", "energy_above_hull_meV_per_atom": 37, "magnetic_order": "none"}, "notes_on_the_results": {"notes": ["As the Fermi level rises through the gap, the defect's charge goes from +1 to −1. (+1/−1) lies 6.15 eV above the valence-band top and 1.06 eV below the conduction-band bottom. It takes more than one electron at once (negative U), and there the charge 0 lies 0.30 eV higher.", "Counting from the valence-band top, the study from r²SCAN's energies, in HSE06's gap of 5.3 eV, has (+1/0) at 4.12 eV; (0/−1) unsettled at 5.09 eV. That puts (+1/0) 1.20 eV below HSE06's conduction-band bottom. That study's energy at a charge of 0 isn't plain r²SCAN's, whose self-interaction tends to spread a carrier. The trapped electron's energy is taken from its orbital, as calculated in the same structure without that carrier. Not all of that study's levels are settled.", "At a charge of +1, it has 6 O at 1.94 to 2.02 Å, where Ge had 6 O at 1.85 to 1.96 Å. At a charge of −1, it has 6 O at 2.07 to 2.41 Å, where Ge had 6 O at 1.85 to 1.96 Å, and lies 0.4 Å off the site.", "At a charge of −1, DD-RSH-CAM leaves a force of 1.0 eV/Å, net of any in the perfect cell, on an atom, so that state might gain up to some tenths of an eV by relaxing. With self-interaction taken out, the study in r²SCAN traps an electron 1.20 eV from the conduction-band bottom, at a charge of 0. Methods can differ by half an eV or more on such a carrier, even on one structure."]}, "run_times": {"this_property": ["Our DFT code, r²SCAN DFPT permittivity and Born charges with their ground state (13 atoms, 64 k-points, further k-points of its own for the field's response): 11 s on 16 vCPUs (AMD EPYC).", "Our DFT code, RPA@r²SCAN dielectric matrix at one q-point with its ground state (13 atoms, 6 k-points, 1,206 empty bands, 150 eV screening cutoff): 22 s on 16 vCPUs (AMD EPYC).", "Our DFT code, DD-RSH-CAM single point (13 atoms, 48 k-points): 33 s on 16 vCPUs (AMD EPYC).", "Our DFT code, DD-RSH-CAM's screened stand-in single point with band energies (13 atoms, 48 k-points, bands at 1 k-point): 42 s on 16 vCPUs (AMD EPYC).", "Our DFT code, r²SCAN single point (13 atoms, 64 k-points): 5 s on 4 vCPUs (AMD EPYC 9R45).", "Our DFT code, HSE06 single point with band energies (13 atoms, 48 k-points, bands at 1 k-point): 29 s on 16 vCPUs (AMD EPYC).", "Our DFT code, r²SCAN single point with band energies (13 atoms, 150 k-points, bands at 4 k-points): 8 s on 4 vCPUs (Intel Xeon Platinum 8488C).", "Our DFT code, r²SCAN DFPT Γ-point phonons, permittivity and Born charges with their ground state (13 atoms, 64 k-points, further k-points of its own for the field's response): 82 s on 4 vCPUs (Intel Xeon Platinum 8259CL).", "pydefect, finite-size charge corrections, 19 runs: 2 to 3 s each on 4 vCPUs (AMD EPYC), summing to 47 s.", "Its runs, timed or not, include those on the perfect crystal, and the semilocal search for the defect's structures."]}}